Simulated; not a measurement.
{"material": "amorphous Al₆₆Y₃₄ oxide", "nominal_atomic_percent": {"Al": 26.4, "O": 60.0, "Y": 13.6}, "how_its_cells_were_made": "The learned potential PET-MAD-S 1.6 cooled 6 melts of about 100 atoms (starting temperature 3400 to 4100 K) at 76 to 91 K/ps, with its pressure corrected to DFT's, to 45% of their starting temperature, and then to 300 K in a few ps. VASP, in r²SCAN+rVV10 without spin, then relaxed each glass's atoms and volume at 0 K. Springs kept the hot anions from pairing. So fast a quench leaves more disorder than a real glass has, and the composition may really crystallise or unmix.", "cells": 6, "density": {"method": "The volume that VASP's r²SCAN+rVV10 gave after the learned potential's quench.", "known_error": "It was 4% from the measured density (root mean square) in 45 oxide glasses and dense films.", "g_per_cm3": 3.94}, "thermal_conductivity": {"method": "Calculated by the harmonic theory of Allen and Feldman, in r²SCAN+rVV10 without spin, by our plane-wave PAW DFT code. That relaxed each cell's atoms again at its volume, to 0.003 eV/Å, and found its force constants by perturbation theory, at 500 eV and Γ. They were interpolated to 4×4×4 wavevectors, with the long-ranged forces of the Born charges. A mode's diffusivity sums its couplings to the others by the heat flux, and we gave that sum's delta function a Gaussian's standard deviation of 1.3 meV, which is four spacings of the lower half of the modes. The modes have Bose–Einstein statistics, and the structure is frozen at every temperature. Anharmonicity, the long free paths of sound waves, any electrons' heat and a film's interfaces are left out.", "known_error": "It usually reads low, and it failed its check on films. For about 55 bulk oxide glasses at room temperature, it gave a median 0.8 of the measured value, and 0.65 to 1.1 for eight in ten. About a quarter of those were measured as diffusivities, which we multiplied by our own heat capacities. For 19 oxide and nitride films the median was 0.8 too, but that range was 0.5 to 1.6, and it predicted the changes between one laboratory's films no better than assuming none. In–Zn and In–Ga–Zn oxides read 0.45 to 0.75, and no oxide of Hf or Zr could be checked. Other temperatures are nearly unchecked, and the cold values can be much lower still, as Si₃N₄'s was at 100 K.", "numerical_tests": "In tests on three to fourteen oxide cells each, other k-points, a higher cutoff or HSE06 moved the value at 300 K by under 2%. Twice the atoms moved Al₂O₃'s by 2%, and SiO₂'s by −1 ± 8%. VASP's force constants, with our own sum, agreed within 3% in two cells.", "at_300_k_w_per_m_k": 1.05, "its_standard_error_over_the_cells": 0.02, "by_cell_at_300_k_w_per_m_k": {"1": 1.05, "2": 1.08, "3": 0.998, "4": 1.12, "5": 1.01, "6": 1.07}, "thermal_diffusivity_at_300_k_mm2_per_s": 0.445, "by_temperature_w_per_m_k": {"100 K": 0.468, "150 K": 0.687, "200 K": 0.85, "250 K": 0.968, "300 K": 1.05, "400 K": 1.16, "500 K": 1.23, "600 K": 1.27}}, "minimum_thermal_conductivity": {"method": "Cahill and Pohl's formula, for comparison, with the speeds of sound from Voigt's averages of VASP's r²SCAN+rVV10 elastic constants. For those a learned potential proposed how the ions follow a strain.", "known_error": "For about 75 oxides and nitrides, the value at 300 K was a median 1.0 times the measured one, and 0.7 to 1.6 for eight in ten. Such cells' Young's moduli average about a fifth under the measured ones, so the speeds are probably a tenth low.", "longitudinal_and_transverse_speeds_km_per_s": [6.55, 3.46], "at_300_k_w_per_m_k": 1.2, "at_high_temperature_w_per_m_k": 1.4}, "thermodynamics": {"method": "Our harmonic sums over the same r²SCAN+rVV10 modes of our DFT code, at constant volume.", "known_error": "They weren't checked against measurements. They leave out anharmonicity, expansion, the glass transition and the configurational entropy.", "heat_capacity_j_per_g_k": {"100 K": 0.212, "150 K": 0.342, "200 K": 0.45, "250 K": 0.536, "300 K": 0.602, "400 K": 0.69, "500 K": 0.743, "600 K": 0.776}, "vibrational_entropy_at_300_k_j_per_k_and_mole_of_atoms": 16.3, "zero_point_energy_mev_per_atom": 80.3}, "vibrations": {"method": "Our sums over the same harmonic r²SCAN+rVV10 modes and Allen–Feldman diffusivities of our DFT code, with the cells pooled. A participation ratio is 1 where all atoms share a mode's energy equally.", "known_error": "They weren't checked against measurements. In four cells of various glasses, VASP's wavenumbers agreed within about 5 cm⁻¹ (root mean square). So small a cell describes the lowest band poorly, and overstates a localised mode's participation ratio.", "columns": ["per cent of the modes", "their mean diffusivity in mm²/s", "per cent of the conductivity at 300 K", "their mean participation ratio at Γ", "per cent of the infrared intensity at Γ, by the Born charges of every cell"], "by_wavenumber_per_cm": {"0 to 100": [5.2, 0.818, 13.6, 0.19, 1.3], "100 to 200": [14.8, 0.547, 24.9, 0.33, 5.2], "200 to 300": [15.7, 0.465, 21.0, 0.46, 8.7], "300 to 400": [14.6, 0.416, 15.6, 0.47, 12.5], "400 to 500": [12.7, 0.381, 10.8, 0.41, 14.8], "500 to 600": [10.1, 0.311, 5.9, 0.35, 13.6], "600 to 700": [9.5, 0.275, 4.0, 0.29, 16.5], "700 to 800": [8.7, 0.229, 2.4, 0.23, 14.1], "800 to 900": [6.7, 0.234, 1.5, 0.17, 10.5], "900 to 1000": [1.9, 0.146, 0.2, 0.06, 2.4], "1000 to 1100": [0.2, 0.048, 0.0, 0.02, 0.4]}}, "dielectric_response": {"method": "Perturbation theory in r²SCAN+rVV10 by our DFT code, on a shifted 2×2×2 mesh, with the ions' part from the harmonic modes at Γ. One soft mode can dominate that part in a cell, so these are medians over every cell.", "known_error": "These weren't themselves checked against measurements. In 356 oxide cells both constants were a median 2% above those of a method in VASP, whose static constant erred by about 25% against measured oxides. That one was 1.6 to 1.8 times too high for five of nine films with much La or Zr, and only 0.4 to 0.6 of the four highest measured constants, those of Nb₂O₅, SrTa₂O₆, LaLuO₃ and a bismuth borate.", "electronic_dielectric_constant": 3.2, "static_dielectric_constant": 13.4, "mean_born_charges_e": {"Al": 2.73, "O": -2.02, "Y": 3.63}}, "run_times": ["r²SCAN+rVV10 relaxation, perturbation theory with a field and Allen–Feldman sums in our DFT code, 6 runs (100 atoms): 376 to 458 s each on 16 vCPUs (AMD EPYC)."]}